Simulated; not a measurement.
{"formula": "TiTa2VC4", "space_group": "P2/m", "property": "magnetocrystalline anisotropy and orbital moments", "method": {"name": "r²SCAN with spin–orbit coupling, in the projected form, by second variation, summed by tetrahedra", "program": "dft", "known_error": "On 20 ferromagnetic metals in our tests, given their measured structures and orders, it had the measured easy direction for 16 and the anisotropy constant within a factor of two for 10, but another order can reverse its sign. r²SCAN has no unique form for spins that can tilt. On 60 random magnets with small cells, in the DFT code but with smearing, older PAW data and coarser k-meshes, the spin–orbit part in its multicollinear form, which we trust less, differed from the projected form's by a median of 21%, and had the other sign for 6. In the projected form, second variation came within 10% of self-consistent runs for 56 of the 58 of those that had both."}, "notes": ["The anisotropy is for 0 K, and includes the dipolar energy. We haven't tested the orbital moments against measurements.", "The remaining notes are on the crystal's structure and ground state.", "r²SCAN can give a metal moments that are too large, or that the real one lacks, and can choose the wrong order."], "caution": "Some of these results are doubtful; see the notes after them.", "values": {"anisotropy_constant_MJ_per_m3": 0.011, "anisotropy_energy_meV_per_magnetic_atom": 0.0055, "easy_axis": "b", "hard_axis": "[1 0 0.24]", "direction_is_clear_of_the_k_point_error": false, "orbital_moments_μB": {"spins along b": {"V": 0.003}, "spins along [0.10 0 1]": {"V": 0.001}}}, "structure": {"cell": {"a": 5.318, "b": 3.1, "c": 5.357, "beta": 109.55}, "sites": [["Ti", "1a", 0, 0, 0], ["Ta", "1e", 0.5, 0.5, 0], ["Ta", "1g", 0.5, 0, 0.5], ["V", "1f", 0, 0.5, 0.5], ["C", "2m", 0.2435, 0, 0.7466], ["C", "2n", 0.2446, 0.5, 0.2498]], "relaxed_in": "r²SCAN", "starting_structure": "a calculated one from the Alexandria database"}, "ground_state": {"method": "r²SCAN", "program": "dft", "energy_above_hull_meV_per_atom": 53, "magnetic_order": "antiferromagnetic"}, "notes_on_the_results": {"notes": ["In the calculated order, spins are opposed in all of the V–V pairs at 3.10 Å. The real crystal's pattern can be another.", "Spin–orbit coupling is added to the collinear state by second variation. In r²SCAN the spin moments within atomic spheres are V ±0.74 μB.", "The easiest direction comes out as b. Spins along [0.10 0 1] cost 0.0055 meV per magnetic atom more, and along [1 0 0.24], the hardest, 0.0388. The barrier between the first two is K = 0.0106 MJ/m³, to within about 0.0129 from the k-points and how they are summed. K is too near its error, so which direction is easier isn't settled.", "In meV per magnetic atom, the energy along [0.10 0 1] less that along b is made of +0.0026 from spin–orbit coupling in second variation with smearing, +0.0064 from removing the smearing and −0.0035 from the dipolar fields between the atoms (without a sample's shape). Half the change in each element's spin–orbit energy is Ti +0.0041, Ta +0.0102, V −0.0110, C +0.0000. That splits what two elements cause together equally between them, and would add up to the first part if second order were exact. The shares leave out what removing the smearing adds, so they are at best a rough guide to which element causes the anisotropy.", "Orbital moments are means over a site's atoms, projected on orthogonalised (Löwdin) atomic orbitals, in second variation, and positive where parallel to the atom's spin.", "The elements' parts nearly cancel, so second variation may be far off a self-consistent result.", "The dipolar part is summed over the spin density of the run without spin–orbit coupling. It leaves out each atom's field on itself, taking an atom to be all the points that lie nearest to it. With touching spheres as the atoms, it would be −0.0033 meV per magnetic atom, in place of −0.0035.", "In its projected form, r²SCAN sees the spin density only along the direction that is being tested, so a tilt of the spins away from that direction has no exchange field.", "The finest k-mesh has 1,728 points. The directions' energies are summed on it by tetrahedra, which have no smearing but converge more slowly with the k-mesh. The density, the spin and orbital moments and the elements' shares have a Gaussian smearing of 0.1 eV. The PAW data and the cutoff, of 429 eV, are the defaults of the DFT code."]}, "run_times": {"this_property": ["r²SCAN single point (16 atoms, 216 k-points, spin-polarised): 36 s on 8 vCPUs (Intel Xeon).", "NumPy and SciPy, dipolar sum over the spin density: 7 s on 8 vCPUs (Intel Xeon).", "r²SCAN single point with force-theorem magnetic anisotropy, continued from the converged state (16 atoms, 216 k-points, 1,728-point k-mesh for the non-self-consistent bands, spin-polarised): 8.8 min on 8 vCPUs (Intel Xeon).", "Together these used 76 vCPU-minutes."]}}